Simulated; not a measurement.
{"formula": "LiCa2Mn2Si5O14(OH)", "space_group": "P-1", "property": "band gap", "method": {"name": "HSE06, without phonons or spin–orbit coupling", "program": "dft"}, "notes": ["Whether the gap is direct is judged in the zone of the magnetic cell, which is twice as large as the crystal's primitive cell and folds its bands.", "Excitations within a partly filled d shell can absorb light far below this gap.", "The remaining notes are on the crystal's structure and ground state.", "r²SCAN+U can choose the wrong magnetic order, or give one to a crystal that really has none."], "caution": "The crystal's structure or ground state is in some doubt; see the notes after the results.", "values": {"band_gap_eV": 4.81, "gap_type": "direct", "least_direct_gap_eV": 4.81, "sizes_of_the_largest_moments_within_atomic_spheres_μB": {"Mn": 4.25}}, "structure": {"cell": {"a": 6.843, "b": 7.691, "c": 11.761, "alpha": 106.14, "beta": 92, "gamma": 94.71}, "sites": [["Li", "2i", 0.1798, 0.3606, 0.3926], ["Ca", "2i", 0.2178, 0.7646, 0.9767], ["Ca", "2i", 0.3605, 0.1892, 0.5597], ["Mn", "2i", 0.3179, 0.957, 0.2638], ["Mn", "2i", 0.4411, 0.4073, 0.8524], ["H", "2i", 0.0139, 0.0803, 0.379], ["Si", "2i", 0.0754, 0.5347, 0.1791], ["Si", "2i", 0.149, 0.7188, 0.4479], ["Si", "2i", 0.2064, 0.0009, 0.7812], ["Si", "2i", 0.2829, 0.1923, 0.0494], ["Si", "2i", 0.3924, 0.6566, 0.6531], ["O", "2i", 0.0019, -0.0016, 0.2909], ["O", "2i", 0.0479, 0.215, 0.4906], ["O", "2i", 0.0905, 0.557, 0.3234], ["O", "2i", 0.1166, 0.3175, 0.12], ["O", "2i", 0.1406, 0.4573, 0.8734], ["O", "2i", 0.1638, 0.0685, 0.9217], ["O", "2i", 0.245, 0.6734, 0.1516], ["O", "2i", 0.2528, 0.5992, 0.5272], ["O", "2i", 0.2644, 0.7902, 0.7556], ["O", "2i", 0.3064, 0.8782, 0.4341], ["O", "2i", 0.3357, 0.0392, 0.1097], ["O", "2i", 0.3782, 0.1234, 0.7429], ["O", "2i", 0.411, 0.2305, 0.371], ["O", "2i", 0.4321, 0.477, 0.6886], ["O", "2i", 0.4639, 0.3227, 0.0259]], "relaxed_in": "r²SCAN+U (U = 1.7 eV on Mn)", "starting_structure": "a measured one from the Crystallography Open Database"}, "ground_state": {"method": "r²SCAN+U", "program": "dft", "energy_above_hull_meV_per_atom": 0, "band_gap_eV": 3.81, "magnetic_order": "antiferromagnetic", "kind_of_order_is_decided_in_this_method": false}, "notes_on_the_results": {"notes": ["The remaining notes are on the crystal's structure and ground state.", "The magnetic order is undecided, since the lowest states are too close to rank with confidence."], "on_the_method": {"known_error": "We have no test on such salts of divalent manganese, and in our tests on ten ionic halides without moments, to which it gave 4 to 6 eV, HSE06 was 1.1 to 2.6 eV narrower than the measured band gap."}}, "run_times": {"this_property": ["HSE06 single point (104 atoms, 4 k-points, spin-polarised): 53 s on 32 vCPUs (AMD EPYC)."]}}